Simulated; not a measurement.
{"formula": "Ba3Ga2Al2", "space_group": "Immm", "property": "orbital make-up of the electronic states", "method": {"name": "r²SCAN, with Löwdin's projections of the states", "program": "our DFT code", "known_error": "In our tests on 61 crystals, our DFT code and VASP agreed within 0.05 eV on a centre and 1 point on a share nine times in ten, but another choice of orbitals often changes a share by 10 to 60% of itself, and typically moves a centre by 0.1 eV, or by 0.3 for an early metal's d and 0.7 for a metal's p."}, "notes": ["Our DFT code projects the states on free atoms' orbitals, made orthogonal by Löwdin's method, and our own script averages over energy, so counts and shares are approximate.", "A shell's centre is the mean energy of the middle 80% of its filled states, over all its element's atoms, and its marks are the means around their 10% and 90% points. Its count includes its share of the bonds, so a formally empty shell has one too.", "Energies are from the Fermi level, and states are counted down to −17 eV. A shell may have gaps between its marks, so its centre is a mean and needn't be a level. Weight in a distant band can pull a mark far out, and the centre too.", "Densities of states are of both spins, and are converged to about 5%, except beside narrow peaks and in dips. Those at the Fermi level are averaged over about 0.1 eV, so beside a steep edge they take in its tail.", "The rest of the states lies in shells that aren't named, such as most elements' outer s, or in no orbital, as between the atoms. Most metals' empty p shells aren't projected on, so their neighbours' counts and shares take in part of that weight.", "The empty d shell of Ba is projected on for the shares, and not for the counts.", "The d shell of Ba is wide enough to take in part of the neighbours' states, so its weight at the Fermi level can be too high.", "These states are calculated without spin–orbit coupling, which would split Ba 5p."], "caution": "The crystal's structure or ground state is in some doubt; see the notes after the results.", "structure": {"cell": {"a": 4.502, "b": 5.2, "c": 20.196}, "sites": [["Ba", "2a", 0, 0, 0], ["Ba", "4j", 0.5, 0, 0.1842], ["Ga", "4j", 0.5, 0, 0.37], ["Al", "4i", 0, 0, 0.4331]], "relaxed_in": "r²SCAN", "starting_structure": "a calculated one from the Alexandria database"}, "values": {"filled_shells": {"Ba 5p": {"electrons_per_atom": 6.0, "centre_eV": -13.96, "lower_mark_eV": -14.3, "upper_mark_eV": -13.5}, "Ga 4s": {"electrons_per_atom": 1.3, "centre_eV": -5.83, "lower_mark_eV": -7.1, "upper_mark_eV": -2.8}, "Ga 4p": {"electrons_per_atom": 3.0, "centre_eV": -1.24, "lower_mark_eV": -5.0, "upper_mark_eV": -0.2}, "Al 3p": {"electrons_per_atom": 2.5, "centre_eV": -2.04, "lower_mark_eV": -6.9, "upper_mark_eV": -0.3}}, "states_at_the_fermi_level_per_eV_per_atom": 0.82, "mean_states_per_eV_per_atom_in_ranges_from_the_fermi_level": {"−1.5 to 0 eV": 0.8, "−0.3 to 0 eV": 0.83, "0 to 0.3 eV": 0.75, "0 to 1.5 eV": 0.66}, "shares_at_the_fermi_level_percent": {"Ba 5d": 38, "Ga 4p": 31, "Al 3p": 23, "Ga 4s": 1, "the rest": 7}, "states_at_the_fermi_level_per_eV_per_atom_of_its_element": {"Ba 5d": 0.73, "Ga 4s": 0.018, "Ga 4p": 0.9, "Al 3p": 0.65}}, "ground_state": {"method": "r²SCAN", "program": "our DFT code", "energy_above_hull_meV_per_atom": 51, "magnetic_order": "ferromagnetic", "kind_of_order_is_decided_in_this_method": false}, "notes_on_the_results": {"notes": ["Within 1.5 eV of the Fermi level the density of states, per eV and atom and averaged over about 0.1 eV, is highest (1.08) at +1.05 eV. It stays above half of that from +0.63 to +1.23 eV. Within 1.5 eV of the Fermi level it is lowest (0.40) at the upper end of that range.", "The remaining notes are on the crystal's structure and ground state.", "The magnetic order is undecided, since no order with opposed spins was tried. DFT often gives a metal weak moments that the real one lacks, so this one's may not be real."]}, "run_times": {"this_property": ["Our DFT code, r²SCAN single point with density of states, 4 runs (7 atoms, 15×15×15 k-mesh for the density of states, spin-polarised): from 78 s (8×8×8 k-mesh) to 3.8 min (12×12×12 k-mesh) on 16 vCPUs (AMD EPYC), summing to 9.9 min.", "Of these, the runs added for the analysis of the shells (methods run: r²SCAN) used 89 vCPU-minutes.", "Of these, the runs added for the analysis of the Fermi level (methods run: r²SCAN) used 70 vCPU-minutes.", "A calculation may also rest on runs that weren't added for it."]}}